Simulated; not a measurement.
{"formula": "Dy2NiAs2", "space_group": "P6_3/mmc", "property": "Seebeck coefficient against doping and temperature", "of": {"carriers": "holes"}, "method": {"name": "Boltzmann equation at a constant relaxation time, on HSE06's bands without spin–orbit coupling, as our own script fitted them to its levels and r²SCAN's", "program": "Our DFT code and BoltzTraP2 26.3.1", "known_error": "In our tests on five undoped semimetals at 300 K, it had the wrong sign in two, and missed the measured coefficients by 8 to 79 μV/K, while it gave another, Fe₂VAl, a false gap of about 1 eV. In later tests with our DFT code on ScAs and WSi₂, whose bands overlap by over 1 eV, it had the right signs, and missed their small coefficients by up to 7 μV/K. Our only test on a doped crystal whose bands overlap by over 0.1 eV in r²SCAN was Cu₃SbSe₄, which is really a semiconductor, and there it missed measured coefficients by up to 370 μV/K. Those tests were with spin–orbit coupling."}, "notes": ["Each mass is that of one parabolic band with as many holes and the same conductivity or Seebeck coefficient. Those are of the holes alone, and count the undoped crystal's own among them.", "The values without an axis are for grains of all orientations side by side.", "While one sign of carrier conducts, the coefficient depends on how the relaxation time changes with energy, and not on its length. The second set of values has scattering in proportion to the density of states, which in doped crystals missed measurements by more, nearly always falling short, and sometimes had the wrong sign. Among undoped semimetals it had the measured sign in CoSi, NbP, NbAs, TaAs and ScAs, but on r²SCAN's bands not in Fe₂VAl.", "Doping only moves the Fermi level in the static crystal's bands, which is crude at 10²¹ per cm³. Phonon drag and polarons are left out, and whether the crystal can be so doped or so heated isn't calculated.", "The remaining notes are on the crystal's structure and ground state.", "Dy is calculated as trivalent, with its 4f electrons held in the core, so their moment and levels are left out. Its PAW file is pslibrary's, regenerated with an added f projector that was set by agreement with VASP."], "caution": "Some of these results are doubtful; see the notes after them.", "structure": {"cell": {"a": 4.073, "c": 14.223}, "sites": [["Dy", "4f", "1/3", "2/3", 0.6175], ["Ni", "2b", 0, 0, 0.25], ["As", "2a", 0, 0, 0], ["As", "2c", "1/3", "2/3", 0.25]], "relaxed_in": "r²SCAN", "starting_structure": "a calculated one from the Materials Project"}, "values": {"net_doping_per_cm3": [1e+18, 1e+19, 1e+20, 1e+21], "seebeck_coefficient_microvolt_per_K": {"300 K": [-10, -10, -9, 1], "600 K": [-20, -20, -18, 2], "900 K": [-25, -25, -23, 1]}, "seebeck_coefficient_with_scattering_by_density_of_states_microvolt_per_K": {"300 K": [15, 14, 12, 7], "600 K": [13, 13, 13, 19], "900 K": [15, 15, 17, 28]}, "seebeck_coefficient_by_axis_microvolt_per_K": {"a": {"300 K": [-10, -10, -8, 6], "600 K": [-18, -17, -15, 11], "900 K": [-20, -20, -18, 11]}, "c": {"300 K": [-13, -13, -14, -38], "600 K": [-31, -31, -33, -63], "900 K": [-49, -50, -52, -80]}}, "conductivity_over_relaxation_time_1e18_per_ohm_m_s": {"300 K": [84, 84, 83, 78], "600 K": [88, 88, 86, 81], "900 K": [92, 92, 91, 86]}, "conductivity_over_relaxation_time_by_axis_1e18_per_ohm_m_s": {"a": {"300 K": [100, 100, 100, 100], "600 K": [110, 110, 110, 110], "900 K": [120, 120, 110, 110]}, "c": {"300 K": [48, 48, 47, 30], "600 K": [46, 46, 45, 29], "900 K": [43, 43, 42, 29]}}, "undoped_seebeck_coefficient_microvolt_per_K": {"300 K": -10, "600 K": -20, "900 K": -25}, "undoped_seebeck_coefficient_with_scattering_by_density_of_states_microvolt_per_K": {"300 K": 15, "600 K": 13, "900 K": 15}, "undoped_seebeck_coefficient_by_axis_microvolt_per_K": {"a": {"300 K": -10, "600 K": -18, "900 K": -20}, "c": {"300 K": -13, "600 K": -31, "900 K": -49}}, "undoped_conductivity_over_relaxation_time_1e18_per_ohm_m_s": {"300 K": 84, "600 K": 88, "900 K": 92}, "undoped_conductivity_over_relaxation_time_by_axis_1e18_per_ohm_m_s": {"a": {"300 K": 100, "600 K": 110, "900 K": 120}, "c": {"300 K": 48, "600 K": 46, "900 K": 43}}, "undoped_carriers_of_each_sign_per_cm3": {"300 K": 6.8e+20, "600 K": 7.5e+20, "900 K": 8.3e+20}, "fermi_level_below_the_valence_band_top_eV": {"300 K": [0.68, 0.68, 0.7, 0.82], "600 K": [0.69, 0.69, 0.7, 0.83], "900 K": [0.7, 0.7, 0.71, 0.83]}, "conductivity_mass_in_electron_masses": {"300 K": [0.39, 0.39, 0.4, 0.53], "600 K": [0.41, 0.41, 0.42, 0.53], "900 K": [0.44, 0.44, 0.45, 0.55]}, "seebeck_mass_in_electron_masses": {"300 K": [0.37, 0.37, 0.38, 0.52], "600 K": [0.41, 0.41, 0.42, 0.55], "900 K": [0.45, 0.45, 0.46, 0.56]}, "highest_power_factor_over_relaxation_time_1e10_W_per_m_K2_s": {"300 K": 0.0031, "600 K": 0.022, "900 K": 0.0037}, "doping_at_that_power_factor_per_cm3": {"300 K": 1e+21, "600 K": 1e+21, "900 K": 1e+21}, "seebeck_coefficient_at_that_power_factor_microvolt_per_K": {"300 K": 1, "600 K": 2, "900 K": 1}, "overlap_of_these_bands_eV": 0.98}, "ground_state": {"method": "r²SCAN", "program": "our DFT code", "energy_above_hull_meV_per_atom": 27, "magnetic_order_without_4f_moments": "none"}, "notes_on_the_results": {"notes": ["The bands are r²SCAN's, corrected by a fit to HSE06's own levels at 40 k-points. Near the edges the fit misses a point that is left out of it by about 2 meV, on average.", "The bands have an overlap of 0.98 eV, against an overlap of 1.03 eV in r²SCAN. A narrow gap or an overlap can change much with the method, and these results with it. The 4f electrons of Dy are held in the core. That leaves out their moments, which would scatter the carriers, and their levels, which may lie in the gap and trap them.", "Within 0.3 eV of their top, the valence bands have maxima at Γ (one valley, shared by 2 bands).", "These bands leave out spin–orbit coupling, which our DFT code can't give with the PAW files that we made to hold 4f in the core. It would change the coefficient wherever it splits or moves a band's edge, and may well split the holes', which several bands share. In VASP's r²SCAN, the bands have an overlap of 1.07 eV with it, and an overlap of 1.03 eV without.", "BoltzTraP2 interpolated the bands from 640 k-points that symmetry leaves distinct, and misses further points in and around the overlap by about 3 meV.", "If the real crystal has a gap, even HSE06 may leave it too narrow or closed, since the structure was relaxed without one, which can move the bonds that set it.", "The undoped crystal's own electrons and holes change the coefficient by 10 μV/K or more up to 10²¹ per cm³ at 300 K, up to 10²¹ at 600 K and up to 10²¹ at 900 K, and the second set's often at heavier doping and lower temperature too. Those values, of which some even have their sign reversed, hang on the overlap, and on giving electrons and holes the same relaxation time.", "The undoped values hang on the overlap, and the coefficient above all on the assumption that electrons and holes have the same relaxation time. At 300, 600 and 900 K the two sets disagree even in its sign, so the bands alone don't settle it.", "The highest power factor is sought among the dopings of 10¹⁷ to 10²¹ per cm³ that give the coefficient the carriers' own sign, and leave the Fermi level within 0.5 eV of the overlap. At 300, 600 and 900 K it is still rising at one of those limits. At 300, 600 and 900 K its coefficient is under 100 μV/K in size, so the carriers' own conduction of heat would leave a poor thermoelectric."]}, "run_times": {"this_property": ["Our DFT code, r²SCAN single point with band energies, 5 runs (10 atoms, 300 k-points): from 15 s (bands at 4 k-points) to 43 s (bands at 84 k-points) on 4 vCPUs (Intel Xeon), summing to 2.1 min.", "Our DFT code, r²SCAN single point with band energies, 5 runs (10 atoms, 300 k-points): from 14 s (bands at 164 k-points) to 18 s (bands at 123 k-points) on 16 vCPUs (Intel Xeon), summing to 78 s.", "Gaussian-process model of a hybrid's correction to the bands, 3 runs: 2 s each on 4 vCPUs (AMD EPYC), summing to 6 s.", "Our DFT code, HSE06 single point with band energies, 2 runs (10 atoms, 50 k-points, light settings): 3.6 min (bands at 12 k-points) and 4.3 min (bands at 18 k-points) on 16 vCPUs (Intel Xeon).", "BoltzTraP2, band interpolation and Boltzmann transport (10 atoms, 14 bands, 640 irreducible k-points): 36 s on 4 vCPUs (AMD EPYC).", "BoltzTraP2, band interpolation and search for valleys (10 atoms, 14 bands, 640 irreducible k-points): 23 s on 4 vCPUs (AMD EPYC).", "Together these used 2.7 vCPU-hours."]}}